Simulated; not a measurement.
{"formula": "RbNiRhS3", "space_group": "P2_1/m", "property": "magnetic ground state among collinear orders", "method": {"name": "r²SCAN", "program": "dft", "known_error": "On insulators without a U in our tests, it told rightly whether a magnet has a net moment or is an antiferromagnet in 124 of 135, missed measured ordered moments by 0.4 μB on average, and gave an order to 9 of 22 that really have none. Its competing phases and elements may have used any of our builds. Put on one zero, their energies agreed within 0.13 meV per atom in nine of ten, but about one magnetic run in fifty ended in another state."}, "notes": ["The moments are spins alone, and a site's is that within a sphere whose radius is about 0.4 of its atom's shortest bond.", "A label such as S1 counts that element's sites, in the structure's order.", "r²SCAN's large moments can open a gap in a chalcogenide or pnictide of Fe, Co or Ni that is really a metal, as FeSe is, though a real gap may also be over twice as wide."], "caution": "Some of these results are doubtful; see the notes after them.", "values": {"magnetic_order": "antiferromagnetic", "kind_of_order_is_decided_in_this_method": true, "net_moment_μB_per_formula_unit": 0.0, "site_moments_μB": {"Ni": [1.04, -1.04], "Rh": [0.12, -0.12], "S1": [0.06, -0.06], "S3": [0.1, -0.1]}, "list_of_orders": [{"order": "the ground state's order (spins opposed in all of the Ni–Ni pairs at 2.72 Å, all at 7.64 Å and all at 8.13 Å)", "energy_meV_per_magnetic_atom": -152}, {"order": "spins opposed in all of the Ni–Ni pairs at 2.72 Å, all at 7.64 Å and none at 8.13 Å", "energy_meV_per_magnetic_atom": -152}, {"order": "spins opposed in all of the Ni–Ni pairs at 2.72 Å, none at 7.64 Å and none at 8.13 Å", "energy_meV_per_magnetic_atom": -151}, {"order": "spins opposed in half of the Ni–Ni pairs at 2.72 Å, half at 7.64 Å and half at 8.13 Å", "energy_meV_per_magnetic_atom": -87}, {"order": "parallel spins", "energy_meV_per_magnetic_atom": 0}]}, "structure": {"cell": {"a": 8.309, "b": 3.646, "c": 9.308, "beta": 115.91}, "sites": [["Rb", "2e", 0.2395, 0.25, 0.2602], ["Ni", "2e", 0.09, 0.25, 0.6158], ["Rh", "2e", 0.6777, 0.25, 0.1525], ["S", "2e", 0.1325, 0.25, 0.8642], ["S", "2e", 0.5184, 0.25, 0.8698], ["S", "2e", 0.7922, 0.25, 0.4461]], "relaxed_in": "r²SCAN", "starting_structure": "a calculated one from the Alexandria database"}, "ground_state": {"method": "r²SCAN", "program": "dft", "energy_above_hull_meV_per_atom": 50}, "notes_on_the_results": {"notes": ["By their coarse meshes of k-points, the list's energies can be several meV off.", "Spins are opposed in all of the Ni–Ni pairs at 2.72 Å and in none at 3.65 Å. The spins form alternating (001) layers, 1.9 to 6.4 Å apart.", "This is the lowest state found from 19 collinear starts. The list's distances and energies, per Ni, are from rougher runs with fewer k-points, on one structure close to the final one. With the two compared states relaxed and with the full k-points, this state lies 48 meV per Ni below parallel spins. The list leaves out further states, from −52 up.", "Parallel spins gain 15.4 meV per Ni when they are relaxed from the opposed order's symmetrised structure, with the net moment held at 2 μB in the primitive cell, instead of the 0.7 that they had reached freely. That shifts atoms by up to 0.20 Å, and the gain includes any tilts or other moves that come with it. The comparison of the orders is with that state."]}}